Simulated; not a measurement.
{"formula": "TaCrSi", "space_group": "P-62m", "property": "optical response and colour of a metal", "method": {"name": "r²SCAN", "program": "dft", "known_error": "In our tests on 21 metals, its reflectance near 633 nm missed the measured one by 4 percentage points in the median, but by 19 to 28 in copper, TiN and AuAl₂, and in an earlier test by 38 in VN."}, "notes": ["The spectrum is that of independent particles, without local fields or spin–orbit coupling. The free electrons' damping isn't calculated, but taken as 0.1 eV. The transitions between bands are smeared by 0.1 eV, and their lifetimes, which would smooth peaks and dips, are left out.", "A reflectance is a flat surface's at normal incidence, and the colour is that of its mirror reflection in daylight. They and ε are means over polarisations. The film is free-standing and has that mean ε, and the sunlight is AM1.5G. The sphere is far smaller than the wavelength, and a value for a range is a mean over photon energy. The dip is the lowest clear local minimum from 390 to 750 nm, and its place is only rough.", "The lowest plasmon is taken as the first energy at which ε₁ rises through zero with an ε₂ under 2, or under 5 if that zero is sharp. The strongest peak of energy loss can lie far higher. Over 8 eV ε₁ often grazes zero, so the plasmon can be many eV wide, and another zero could have counted. Its energy hasn't been tested against measurement.", "The remaining notes are on the crystal's structure and ground state.", "r²SCAN puts the magnetic metals Cr, Fe and Co too low in energy beside many of their compounds, so one that has been made can seem unstable, most of all where that element is among its competing phases."], "caution": "The crystal's structure or ground state is in some doubt; see the notes after the results.", "structure": {"cell": {"a": 6.607, "c": 3.27}, "sites": [["Ta", "3f", 0.4031, 0, 0], ["Cr", "3g", 0.7447, 0, 0.5], ["Si", "1a", 0, 0, 0], ["Si", "2d", "1/3", "2/3", 0.5]], "relaxed_in": "r²SCAN", "starting_structure": "a calculated one from the Open Quantum Materials Database"}, "values": {"unscreened_plasma_energy_of_free_electrons_eV": 1.99, "least_unscreened_plasma_energy_over_polarisations_eV": 1.65, "polarisation_of_plasmon_and_onset": "along c", "lowest_plasmon_eV": 21.67, "interband_onset_eV": null, "reflectance_percent": {"450 nm": 60, "550 nm": 56, "633 nm": 57, "650 nm": 57}, "permittivity_at_633_nm": {"ε1": 7.9, "ε2": 30}, "dip_in_reflectance": {"wavelength_nm": 580, "reflectance_percent": 55}, "interband_ε2": {"0.5 eV": 37, "0.75 eV": 30, "1 eV": 23, "1.25 eV": 32, "1.5 eV": 43, "2 eV": 29, "3 eV": 22, "5 eV": 9.7}, "colour_CIELAB": {"L*": 80, "a*": 1, "b*": -3, "C*": 3}, "sunlight_absorbed_by_an_opaque_piece_percent": 42, "daylight_through_a_10_nm_film_percent": 15, "width_of_hyperbolic_range_eV": 0.0, "absorption_of_a_small_sphere_in_water_um2_per_um3": {"400 to 700 nm": 9.2, "700 to 1350 nm": 2.5}, "mean_interband_ε2_from_800_to_2500_nm": 31}, "ground_state": {"method": "r²SCAN", "program": "dft", "energy_above_hull_meV_per_atom": 11, "magnetic_order": "none"}, "notes_on_the_results": {"notes": ["The free electrons' plasma energy is 1.99 eV (1.6 across c and 2.5 along c). The plasmon is given for light polarised along c, where the crystal conducts best. That polarisation's ε₁ first rises through zero at 0.36 eV, but with an ε₂ of 55 that is too damped to count as a plasmon. The lowest zero that is sharp, or has little loss, is the plasmon at 21.67 eV.", "Up to 8 eV, the mean ε₂ of the transitions between bands has a local peak of 43 at 1.6 eV. For light polarised along c, the ε₂ of the transitions between bands is already over 1 at 0.3 eV, the lowest energy that is looked at, so no onset is given. A clear window, in which it stays under 1 just above the plasmon, is looked for only where the plasmon lies under 5 eV.", "The absorption of a small sphere of it in water has no strong, clear peak between 0.5 and 5 eV, but rises to 48 μm² per μm³ by 5 eV. The sphere's plasmon needs ε₁ near −3.5 and a small ε₂.", "From 4.68 eV to 5.60 eV, ε₁ is negative for one polarisation and positive for another, and that is the widest of several such stretches. But to count as hyperbolic it has to be larger in size than ε₂ in both, and no such range is 0.05 eV wide. Within that stretch it comes nearest at 5.37 eV, where ε is 1.8 + 11i across c and −1.8 + 10i along c.", "The remaining notes are on the crystal's structure and ground state.", "The crystal lies 11 meV per atom above another structure of this formula, one from our own calculations in space group Pnma."]}, "run_times": {"this_property": ["r²SCAN single point with independent-particle optics (9 atoms, 637 k-points, 116 bands, k·p interpolation between the k-points): 63 s on 4 vCPUs (AMD EPYC)."]}}